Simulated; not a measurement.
{"formula": "RbAtBr2", "space_group": "R-3m", "property": "relaxed structure and formation energy", "method": {"name": "r²SCAN+rVV10", "program": "our DFT code", "known_error": "On compounds with a large volume per atom in our tests, it missed measured formation enthalpies by 0.06 eV per atom and volumes by 1.7% on average."}, "notes": ["A learned potential took the relaxation's first steps, and DFT finished it. No distortion of lower symmetry was looked for, except any that an order of spins or orbitals brings, so the crystal may be unstable against one.", "The values with spin–orbit coupling rest on a further run, with no atom moved. All the others leave it out. In our tests on six compounds, our DFT code and VASP differed by 0.01 eV per atom on average in the coupling's effect on the formation energy.", "The hull is built from a list of measured and predicted phases of these elements, in the same method. Most of those were relaxed by a learned potential and then loosely by DFT, which in a few left the potential's cell as it was.", "The formation energy is relative to bcc Rb, solid At₂ (a calculated form, as the solid has never been made) and solid Br₂.", "Our list of phases has no other structure of this formula, so none was compared.", "Nearly all the compounds of At from which the hull is built are copies of like elements' compounds, so a missing competing phase is likelier than usual.", "Spin–orbit coupling, left out unless a result names it, is strong in At. In our r²SCAN tests it raised four astatides' formation energies by 0.2 eV per At atom, lowered KAtF₄'s by as much, and narrowed the astatides' gaps by up to 0.9 eV.", "Astatine has no stable isotope, so this crystal is radioactive.", "The gap of a halide in r²SCAN+rVV10 is typically 25 to 35% too narrow, by our tests.", "With spin–orbit coupling a gap in r²SCAN+rVV10 is usually too narrow, so it needn't be nearer the real one than the gap without."], "values": {"formation_energy_eV_per_atom": -1.013, "energy_above_hull_meV_per_atom": 63, "band_gap_eV": 2.02, "gap_is_direct": false, "least_direct_gap_eV": 2.18, "density_g_per_cm3": 3.6, "volume_Å3_per_atom": 52.49, "magnetic_order": "none", "formation_energy_with_spin_orbit_eV_per_atom": -1.039, "band_gap_with_spin_orbit_eV": 1.59, "least_direct_gap_with_spin_orbit_eV": 1.74, "dimensions_of_bonding": 3, "is_polar": false, "nearest_neighbours_Å": {"At–Br": 2.79, "Rb–Br": 3.41}, "neighbours": {"Rb": "6 Br at 3.41 Å", "At": "2 Br at 2.79 Å (180° apart)", "Br": "1 At at 2.79 Å and 3 Rb at 3.41 Å"}, "lowest_mixture_of_other_formulas": [{"formula": "RbAtBr4", "space_group": "C2/c", "share_of_atoms": 0.5, "formation_energy_eV_per_atom": -0.829, "structure_is_by_analogy": true}, {"formula": "RbBr", "space_group": "Pm-3m", "share_of_atoms": 0.333, "formation_energy_eV_per_atom": -1.985, "structure_is_from": "the Materials Project"}, {"formula": "At", "share_of_atoms": 0.167}], "energy_above_that_mixture_meV_per_atom": 63}, "structure": {"cell": {"a": 5.377, "c": 25.15}, "sites": [["Rb", "3a", 0, 0, 0], ["At", "3b", 0, 0, 0.5], ["Br", "6c", 0, 0, 0.3891]], "relaxed_in": "r²SCAN+rVV10", "before_relaxation": {"source": "a guess, made by putting other elements into another crystal's structure, with its cell estimated from like compounds, by learned potentials and a fit to DFT's volumes", "space_group": "R-3m", "cell": {"a": 5.614, "c": 24.443}, "sites": [["Rb", "3a", 0, 0, 0], ["At", "3b", 0, 0, 0.5], ["Br", "6c", 0, 0, 0.3855]]}}, "notes_on_the_results": {"notes": ["The RbBr in the mixture lies 3 meV per atom below its usual form, which is in space group Fm-3m (COD 9009737).", "The relaxed crystal is itself among the listed phases, one built by analogy with a form of RbIBr₂.", "No moments survive from a start with parallel spins.", "The band gap is indirect, from Γ to the zone-boundary point k = (0, 0, 1.5). The least direct gap lies at the zone-boundary point k = (0, 0, 1.5). Here k is in the reciprocal axes of the conventional cell."]}, "run_times": {"relaxation_and_ground_state": ["The learned potential PET-MAD, first guess at the structure, which DFT may not use (4 atoms): 11 s on 4 vCPUs (Intel Xeon).", "Our DFT code, r²SCAN+rVV10 single point, 2 runs (4 atoms): 6 s (32 k-points) and 38 s (49 k-points, spin-polarised) on 4 vCPUs.", "Our DFT code, r²SCAN+rVV10 relaxation, 2 runs (4 atoms): 16 s (196 k-points, 2 steps) and 2.9 min (49 k-points, 23 steps) on 4 vCPUs (Intel Xeon).", "Our DFT code, r²SCAN+rVV10 single point with band energies, 2 runs (4 atoms, 49 k-points): 6 s (bands at 6 k-points) and 15 s (bands at 35 k-points) on 4 vCPUs.", "Our DFT code, r²SCAN+rVV10+SOC single point with band energies (4 atoms, 32 k-points, bands at 10 k-points): 44 s on 4 vCPUs (Intel Xeon).", "Our DFT code, r²SCAN+rVV10+SOC single point with band energies (4 atoms, 32 k-points, with a search for the band edges over many further k-points): 22 s on 16 vCPUs (Intel Xeon).", "Together these used 26 vCPU-minutes."]}}